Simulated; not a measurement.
{"formula": "Ca3SeS2", "space_group": "P-3m1", "property": "point defect", "of": {"defect": "F on Se's site"}, "method": {"name": "DD-RSH-CAM supercell at one k-point, with the atoms held where r²SCAN left them after a search in PBEsol, and corrected for its size", "program": "VASP 6.6.1, with our DFT code for the band gap and the permittivities, and pydefect 0.10.1 for the correction", "known_error": "Seventeen donors' levels were 0.19 eV from measured ones on average, but the six deeper than 0.1 eV were 0.4 off and the worst 1.7."}, "notes": ["Charges from +1 to −1 were calculated, in a supercell of 54 atoms whose images lie 12.2 Å apart. There, at one mean-value k-point, away from Γ, VASP relaxed ten defect structures with PBEsol, and then, with r²SCAN, the best at each charge that the defect held. A relaxation stops, often at its first step in the second functional, once it is predicted to gain under 4 meV more in the first or 8 meV in the second, and that gain is counted. One that runs out of steps may have up to 50 meV left. The size correction (after Kumagai and Oba) uses a static permittivity of 10.9 to 11.0 by axis.", "Only the nearest neighbours are listed, so longer bonds may be left out.", "A shallow level's depth isn't the hybrid's own, since the model takes its mass and permittivity from the study in r²SCAN.", "The remaining notes are on the crystal's structure and ground state.", "The gap in r²SCAN is typically 20 to 30% too narrow, by our tests."], "caution": "Some of these results are doubtful; see the notes after them.", "structure": {"cell": {"a": 4.083, "c": 10.008}, "sites": [["Ca", "1a", 0, 0, 0], ["Ca", "2d", "1/3", "2/3", 0.3255], ["Se", "1b", 0, 0, 0.5], ["S", "2d", "1/3", "2/3", 0.8372]], "relaxed_in": "r²SCAN", "starting_structure": "a calculated one from the Open Quantum Materials Database"}, "values": {"host_band_gap_eV": 3.84, "stable_charges": [1, 0], "transition_levels": [{"charges": "+1/0", "above_valence_band_eV": 3.79, "below_conduction_band_eV": 0.05, "kind": "shallow donor"}]}, "ground_state": {"method": "r²SCAN", "program": "our DFT code", "energy_above_hull_meV_per_atom": 7, "magnetic_order": "none"}, "notes_on_the_results": {"notes": ["VASP then ran DD-RSH-CAM on two of the defect's structures and on the perfect cell, with the atoms held. Those are the states that were stable in r²SCAN or might become so, and the hybrid hasn't tested any other charge. The valence-band top is the perfect cell's highest level, moved by r²SCAN's step from its k-point to the true top, and the gap of 3.8 eV is DD-RSH-CAM's by our DFT code. DD-RSH-CAM's share of exact exchange falls from 100% at short range to 21% at long range, which is the inverse of the crystal's electronic permittivity, and is half way between at 0.4 Å.", "As the Fermi level rises through the gap, the defect's charge goes from +1 to 0. (+1/0) is shallow: no deeper state of its electron was found, and a hydrogen-like model with a calculated band mass of 0.42 free-electron masses binds it by roughly 0.047 eV. No negative state was found to be stable in the gap.", "Counting from the valence-band top, the study from r²SCAN's energies, in HSE06's gap of 3.1 eV, has (+1/0) shallow, about 0.047 eV from the conduction-band bottom by a hydrogen-like model.", "At a charge of +1, it has 3 Ca at 2.39 to 2.41 Å, where Se had 6 Ca at 2.93 Å (of which 3 Ca are now 3.67 Å away), and lies 0.9 Å off the site.", "In DD-RSH-CAM some of the charge is in a band at a charge of 0, so that state is left out.", "At a charge of −1 the extra electrons spread widely from each of the search's usual starting structures that settled in PBEsol, whose conduction band lies too low. So three distorted starting structures were relaxed again at a k-point where that band lies 0.56 eV higher. None gave a settled structure with those electrons localised in the gap. A DX centre isn't ruled out.", "These further numbers aren't settled. A state at a charge of 0 isn't counted, since some of the charge is in a band. If it is counted, then by DD-RSH-CAM's own states, at +1 and 0, (+1/0) lies 0.06 eV below the conduction-band bottom. The energy of so spread an electron depends on the cell. At its one k-point, the perfect crystal's lowest empty level lies 0.41 eV above the conduction-band bottom, and the electron gains up to 0.34 eV by exchange with itself."]}, "run_times": {"this_property": ["Our DFT code, r²SCAN DFPT permittivity and Born charges with their ground state (6 atoms, 72 k-points, further k-points of its own for the field's response): 34 s on 4 vCPUs (AMD EPYC).", "Our DFT code, RPA@r²SCAN dielectric matrix at one q-point with its ground state (6 atoms, 4 k-points, 1,297 empty bands, 150 eV screening cutoff): 10 s on 16 vCPUs (AMD EPYC).", "Our DFT code, DD-RSH-CAM single point (6 atoms, 72 k-points): 19 s on 16 vCPUs (AMD EPYC).", "Our DFT code, r²SCAN single point (6 atoms, 72 k-points): 5 s on 4 vCPUs (Intel Xeon).", "Our DFT code, HSE06 single point (6 atoms, 72 k-points): 17 s on 16 vCPUs (AMD EPYC).", "Our DFT code, r²SCAN single point with band energies (6 atoms, 144 k-points, bands at 4 k-points): 5 s on 4 vCPUs (Intel Xeon).", "Our DFT code, r²SCAN DFPT Γ-point phonons, permittivity and Born charges with their ground state (6 atoms, 72 k-points, further k-points of its own for the field's response): 41 s on 4 vCPUs (Intel Xeon).", "pydefect, finite-size charge corrections, 9 runs: 2 s each on 4 vCPUs, summing to 18 s.", "Its runs, timed or not, include those on the perfect crystal, and the semilocal search for the defect's structures."]}}